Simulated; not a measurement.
{"formula": "Sr2Mg6IrPt", "space_group": "Fm-3m", "property": "orbital make-up of the electronic states", "method": {"name": "r²SCAN, with Löwdin's projections of the states", "program": "our DFT code", "known_error": "In our tests on 61 crystals, our DFT code and VASP agreed within 0.05 eV on a centre and 1 point on a share nine times in ten, but another choice of orbitals often changes a share by 10 to 60% of itself, and typically moves a centre by 0.1 eV, or by 0.3 for an early metal's d and 0.7 for a metal's p."}, "notes": ["Our DFT code projects the states on free atoms' orbitals, made orthogonal by Löwdin's method, and our own script averages over energy, so counts and shares are approximate.", "A shell's centre is the mean energy of the middle 80% of its filled states, over all its element's atoms, and its marks are the means around their 10% and 90% points. Its count includes its share of the bonds, so a formally empty shell has one too.", "Energies are from the Fermi level, and states are counted down to −12 eV. A shell may have gaps between its marks, so its centre is a mean and needn't be a level. Weight in a distant band can pull a mark far out, and the centre too.", "Densities of states are of both spins, and are converged to about 5%, except beside narrow peaks and in dips. Those at the Fermi level are averaged over about 0.1 eV, so beside a steep edge they take in its tail.", "The empty d shell of Sr is projected on for the shares, and not for the counts.", "The d shell of Sr is wide enough to take in part of the neighbours' states, so its weight at the Fermi level can be too high.", "These states are calculated without spin–orbit coupling, which would split Ir 5d and Pt 5d."], "caution": "Some of these results are doubtful; see the notes after them.", "structure": {"cell": {"a": 10.154}, "sites": [["Sr", "8c", 0.25, 0.25, 0.25], ["Mg", "24e", 0.2489, 0, 0], ["Ir", "4a", 0, 0, 0], ["Pt", "4b", 0.5, 0.5, 0.5]], "relaxed_in": "r²SCAN", "starting_structure": "a calculated one from the Alexandria database"}, "values": {"filled_shells": {"Ir 5d": {"electrons_per_atom": 8.9, "centre_eV": -2.43, "lower_mark_eV": -2.9, "upper_mark_eV": -1.9}, "Pt 5d": {"electrons_per_atom": 9.6, "centre_eV": -3.58, "lower_mark_eV": -3.9, "upper_mark_eV": -3.0}}, "states_at_the_fermi_level_per_eV_per_atom": 0.36, "mean_states_per_eV_per_atom_in_ranges_from_the_fermi_level": {"−1.5 to 0 eV": 0.33, "−0.3 to 0 eV": 0.44, "0 to 0.3 eV": 0.35, "0 to 1.5 eV": 0.46}, "shares_at_the_fermi_level_percent": {"Sr 4d": 41, "Ir 5d": 7, "Pt 5d": 3, "the rest": 49}, "states_at_the_fermi_level_per_eV_per_atom_of_its_element": {"Sr 4d": 0.74, "Ir 5d": 0.26, "Pt 5d": 0.11}}, "ground_state": {"method": "r²SCAN", "program": "our DFT code", "energy_above_hull_meV_per_atom": 70, "magnetic_order": "none"}, "notes_on_the_results": {"notes": ["Within 1.5 eV of the Fermi level the density of states, per eV and atom and averaged over about 0.1 eV, is highest (0.87) at +0.55 eV. It stays above half of that from +0.28 to +0.78 eV. Within 1.5 eV of the Fermi level it is lowest (0.048) at −1.45 eV.", "The rest of the states lies in shells that aren't named, such as most elements' outer s, or in no orbital, as between the atoms. At the Fermi level it is so large that the named shells are a poor description. Most metals' empty p shells aren't projected on, so their neighbours' counts and shares take in part of that weight."]}, "run_times": {"this_property": ["Our DFT code, r²SCAN single point with density of states, 2 runs (10 atoms, 6×6×6 k-mesh, 11×11×11 k-mesh for the density of states): 19 to 20 s each on 4 vCPUs (AMD EPYC).", "Of these, the runs added for the analysis of the shells (methods run: r²SCAN) used 80 vCPU-seconds.", "Of these, the runs added for the analysis of the Fermi level (methods run: r²SCAN) used 76 vCPU-seconds.", "A calculation may also rest on runs that weren't added for it."]}}